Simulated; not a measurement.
{"formula": "PrGdCl3", "space_group": "C2/m", "property": "effective masses", "method": {"name": "r²SCAN+rVV10 without spin–orbit coupling or phonons, as the bare bands' conductivity masses, averaged over each edge's carriers at 300 K", "program": "Our DFT code and BoltzTraP2 26.3.1"}, "notes": ["A carrier's mass is the harmonic mean over directions.", "The distance to the next band is the least at one k-point, among the states within 0.1 eV of the edge.", "Spin–orbit coupling on its heavy atoms can change the masses markedly.", "Real 4f levels, which are left out, can lie within the gap, and then take the place of a band edge.", "The moments are held in their order, which a real crystal may have lost at 300 K. Another order, even of nearly the same energy, can halve or double a heavy mass.", "Coordinates of k are in the reciprocal axes of the conventional cell.", "The remaining notes are on the crystal's structure and ground state.", "Pr is calculated as trivalent, with its 4f electrons held in the core, so their moment and levels are left out. Its PAW file is pslibrary's, regenerated with an added f projector that was set by agreement with VASP.", "r²SCAN+rVV10 can choose the wrong magnetic order, or give one to a crystal that really has none."], "caution": "Some of these results are doubtful; see the notes after them.", "structure": {"cell": {"a": 15.37, "b": 3.95, "c": 10.354, "beta": 117.67}, "sites": [["Pr", "4i", 0.1367, 0, 0.2923], ["Gd", "4i", 0.4059, 0, 0.0532], ["Cl", "4i", 0.0557, 0, 0.7389], ["Cl", "4i", 0.2306, 0, 0.1137], ["Cl", "4i", 0.3452, 0, 0.487]], "relaxed_in": "r²SCAN+rVV10", "starting_structure": "a calculated one from the Open Quantum Materials Database"}, "values": {"electron_mass_mₑ": 3.9, "electron_masses_by_direction_mₑ": {"along b": 1.8, "along c": 6.8, "normal to the bc plane": 16}, "electron_density_of_states_mass_mₑ": 5.8, "effective_density_of_conduction_states_at_300_K_per_cm3": 3.5e+20, "conduction_bottom_at": "zone-boundary point k = (1, 0, −0.5)", "distance_to_the_next_conduction_band_of_its_spin_eV": 0.16, "hole_mass_mₑ": 4.4, "hole_masses_by_direction_mₑ": {"at 5° from a": 2.7, "along b": 3.7, "at 5° from the normal to the ab plane": 18}, "hole_density_of_states_mass_mₑ": 5.9, "effective_density_of_valence_states_at_300_K_per_cm3": 3.6e+20, "valence_top_at": "near k = (0, 0.36, 0.5)", "distance_to_the_next_valence_band_of_its_spin_eV": 0.14}, "ground_state": {"method": "r²SCAN+rVV10", "program": "our DFT code", "energy_above_hull_meV_per_atom": 0, "magnetic_order_without_the_4f_moments_of_Pr": "antiferromagnetic"}, "notes_on_the_results": {"notes": ["The remaining notes are on the crystal's structure and ground state.", "At its size, the gap in r²SCAN+rVV10 is typically 20 to 40% too narrow, by our tests, and can be under half the real one."], "on_the_method": {"known_error": "We have no test on magnets or on bands as narrow as its electrons' and holes', whose masses depend strongly on the functional, and whose real carriers often hop as small polarons."}}, "run_times": {"this_property": ["Our DFT code, r²SCAN+rVV10 single point with band energies, 5 runs (10 atoms, 144 k-points, spin-polarised): from 34 s (bands at 64 k-points) to 1.7 min (bands at 320 k-points) on 16 vCPUs (Intel Xeon), summing to 6.4 min.", "BoltzTraP2, band interpolation and Boltzmann transport (10 atoms, 20 bands, 567 irreducible k-points): 10 s on 4 vCPUs (Intel Xeon).", "Together these used 1.7 vCPU-hours."]}}